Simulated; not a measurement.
{"formula": "Na2U2HfS6", "space_group": "C2/m", "property": "plasma frequency and Fermi velocity", "method": {"name": "r²SCAN", "program": "The DFT code and BoltzTraP2 26.3.1", "known_error": "In our tests on 28 metals, its plasma frequencies missed the measured ones by 13% in the median and were mostly too high, most of all in the magnets Fe and FeSn, at 1.7 and 2.6 times the measured."}, "notes": ["BoltzTraP2 interpolated the bands from 9074 irreducible k-points. The sums over the Fermi surface are at 300 K, without spin–orbit coupling. The plasma frequency is Drude's, unscreened. All electrons are taken to have one mean free path λ, which isn't calculated. Correlations that make electrons heavier are left out.", "In reality an actinide's 5f bands are much changed by spin–orbit coupling and by correlation, which are left out, so these figures are only a rough guide wherever those bands reach the Fermi level.", "These are the figures of the magnetic order that is given, and can change much with that order.", "The remaining notes are on the crystal's structure and ground state.", "A partly filled 5f shell has several states in r²SCAN, and a calculation can end in one that is up to 0.1 eV per atom above the lowest, with another gap and another ranking of the magnetic orders.", "The ground state's moments on uranium are the spins alone, without the orbital moments that spin–orbit coupling brings. The real moments on uranium, and their order, may be quite different, or they may vanish.", "r²SCAN puts the filled 5f levels of uranium too high and the empty ones too low, which can close a gap, and then makes its magnetic order unreliable.", "r²SCAN can give a metal moments that are too large, or that the real one lacks, and can choose the wrong order."], "caution": "Some of these results are doubtful; see the notes after them.", "values": {"plasma_frequency_eV": 0.38, "rms_fermi_velocity_1e5_m_per_s": 1.79, "resistivity_times_mean_free_path_1e-16_ohm_m2": 716, "lowest_plasma_frequency_eV": 0.16, "highest_plasma_frequency_eV": 0.47, "resistivity_times_mean_free_path_along_best_axis_1e-16_ohm_m2": 472, "resistivity_times_mean_free_path_along_worst_axis_1e-16_ohm_m2": null, "spin_polarisation_of_current_percent": 100}, "structure": {"cell": {"a": 6.891, "b": 11.728, "c": 7.06, "beta": 108.6}, "sites": [["Na", "4g", 0, 0.1681, 0], ["U", "4h", 0, 0.3355, 0.5], ["Hf", "2c", 0, 0, 0.5], ["S", "4i", 0.2299, 0, 0.2768], ["S", "8j", 0.2279, 0.1571, 0.7221]], "relaxed_in": "r²SCAN", "starting_structure": "a calculated one from the Alexandria database"}, "ground_state": {"method": "r²SCAN", "program": "dft", "energy_above_hull_meV_per_atom": 57, "magnetic_order": "ferromagnetic", "kind_of_order_is_decided_in_this_method": false}, "notes_on_the_results": {"notes": ["The plasma frequency is 0.47 eV along b, 0.43 along a and 0.16 normal to the ab plane, with a root mean square of 0.38.", "The resistivity times λ is 472 × 10⁻¹⁶ Ω m² along b, 557 along a and 3700 normal to the ab plane, with a harmonic mean of 716. A product of over 999 isn't given as a value, since it is only rough, and the k-mesh's noise can make it far too low.", "The mean plasma frequency is 0.38 eV for the majority spin and 0.00 eV for the minority spin, which add in squares. In these sums the two spins have 0.04 and 0.00 states per eV and atom. With one relaxation time, the current's spin polarisation is 100%, in favour of the majority spin.", "A plasma frequency under 0.2 eV may be mostly the k-mesh's noise.", "In this method it has few carriers, whose number rests on a slight overlap of the bands, so these figures are only rough.", "The remaining notes are on the crystal's structure and ground state.", "The magnetic order is undecided, since an order that lay near or below parallel spins in rougher runs has no final run on this structure.", "The ground state's bands, in r²SCAN, touch or overlap only slightly, and that functional can close a real gap."]}, "run_times": {"this_property": ["r²SCAN single point with band energies, 23 runs (11 atoms, 392 k-points, spin-polarised): from 55 s to 6.6 min (both of those: bands at 825 k-points) on 16 vCPUs, summing to 45 min.", "BoltzTraP2, band interpolation and Boltzmann transport, 3 runs (11 atoms, 8 bands): from 3 s (148 irreducible k-points) to 7 s (1,180 irreducible k-points) on 4 vCPUs (AMD EPYC), summing to 14 s.", "BoltzTraP2, band interpolation and Boltzmann transport, 2 runs (11 atoms, 8 bands): 19 s (3,250 irreducible k-points) and 3.3 min (9,074 irreducible k-points) on 32 vCPUs (AMD EPYC).", "Together these used 14 vCPU-hours."]}}